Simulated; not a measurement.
{"material": "amorphous W₇₃Al₂₀Ni₇", "family": "amorphous metals", "design": {"base": "W", "second": "Ni", "second_percent": 7, "third": "Al", "third_percent": 20, "fourth": null, "fourth_percent": 0}, "nominal_atomic_percent": {"Al": 20.0, "Ni": 7.0, "W": 73.0}, "method": "One cell of this glass, which learned potentials quenched from the melt and DFT then relaxed. One cell's values scatter about the glass's. So fast a quench leaves more disorder than a real glass has, and the composition may really crystallise or unmix. VASP then calculated the cells in r²SCAN at one k-point, without spin. A cell counts as relaxed if no force is over 0.15 eV/Å. For the moduli, our DFT code relaxed the atoms of this cell further, to a tolerance of 0.01 eV/Å, in r²SCAN at one k-point, at VASP's volume and with spin treated as in VASP. No atom moved by more than 0.02 Å. Our DFT code then relaxed the atoms again under each of six strains, at ±1%. A cell gives no moduli if an atom then moves by over 0.15 Å. One k-point is coarse for a metal, so a finer mesh could move the moduli either way. The moduli are Voigt's averages, an upper bound. Neighbours are counted within the mean of their solid-angle shells, and their means are over the atoms. The mean bond length averages each kind of bond's median. The formation energy is from the elements' crystals and molecules, whose runs had their own cutoff and k-meshes, with no correction.", "check_against_measurements": {"summary": "Against measurements on amorphous metals, this method's mean error, and its root-mean-square error in a change, were: density 3% high and 9% (31 cases); Young's modulus 9% low and 17% (58 cases, and 2 with no value). Over amorphous materials of all sorts, they were 1% high and 2% for 50 bond lengths, and 1% high and 13% for 53 coordination numbers. No formation energy or thermal conductivity was compared. Magnetisations were compared almost only for alloys rich in Fe, Co and Ni. The spins start parallel, so a dilute alloy can keep a moment here and really be no ferromagnet, as Co₄₅Y₅₅ did, with 0.12 T. Moduli for which DFT relaxed the atoms under strain, as here, weren't compared with measurements. In those that were, a learned potential proposed how the atoms shift, which relaxes them less fully, and so gives stiffer values. So this record's method is probably further below measured moduli, on average, than that comparison shows.", "properties": {"density": {"bar": "missed, with an error in a change of 9%, against a bar of 5.5% and 80% for predicting no change", "least_change_taken_as_resolved": "10%"}, "Young's modulus": {"bar": "unchecked", "least_change_taken_as_resolved": "22%"}}}, "atoms_in_the_cell": {"Al": 20, "Ni": 7, "W": 73}, "density_g_per_cm3": 15.314, "youngs_modulus_gpa": 176.437, "mean_coordination": 12.5, "mean_bond_length_angstrom": 2.821, "formation_energy_ev_per_atom": 0.257, "bulk_modulus_gpa": 234.253, "shear_modulus_gpa": 64.184, "failures": [], "structure_from_the_learned_potential": {"cubic_cell_side_angstrom": 11.603, "positions_angstrom": {"Al": [[2.622, 8.661, 0.754], [0.207, 10.089, 0.372], [6.902, 4.241, 5.374], [8.168, 2.586, 1.492], [7.765, 1.584, 6.195], [8.177, 10.96, 10.323], [9.562, 8.473, 7.354], [1.327, 10.967, 9.445], [0.457, 7.962, 8.09], [9.673, 3.983, 3.181], [2.48, 11.012, 2.489], [7.378, 6.0, 9.894], [4.331, 0.726, 10.587], [10.294, 1.0, 6.324], [0.587, 5.745, 9.22], [3.622, 9.721, 10.023], [11.243, 4.902, 1.267], [5.615, 2.979, 1.716], [8.77, 6.084, 4.649], [3.662, 4.731, 1.923]], "Ni": [[5.041, 5.246, 9.449], [2.383, 11.172, 0.021], [10.452, 2.633, 1.21], [7.607, 7.022, 0.741], [8.977, 2.116, 8.049], [1.555, 8.619, 10.096], [5.874, 10.493, 10.279]], "W": [[6.837, 3.366, 10.556], [5.026, 7.364, 1.857], [8.898, 4.829, 0.186], [4.715, 10.404, 1.126], [8.958, 1.953, 10.627], [10.46, 9.691, 9.61], [6.518, 0.774, 0.489], [0.525, 10.814, 4.635], [9.787, 9.993, 2.643], [7.377, 11.28, 2.769], [2.506, 1.434, 4.255], [3.455, 10.797, 5.341], [9.579, 8.591, 0.353], [3.201, 6.275, 11.166], [10.791, 5.999, 6.768], [5.417, 7.828, 10.615], [5.123, 1.923, 6.069], [10.837, 0.85, 8.983], [1.306, 8.206, 5.507], [7.684, 8.554, 9.225], [5.882, 6.881, 7.811], [3.442, 6.457, 4.179], [7.159, 5.203, 2.65], [1.126, 3.085, 2.393], [8.249, 6.246, 7.238], [1.871, 5.842, 6.721], [5.834, 5.376, 0.375], [0.013, 5.862, 4.19], [2.42, 9.604, 7.475], [7.06, 2.177, 3.779], [3.329, 7.186, 8.616], [4.845, 0.639, 3.303], [9.835, 6.779, 2.269], [7.081, 9.484, 0.803], [0.096, 3.296, 7.63], [1.772, 4.115, 0.029], [4.173, 3.387, 11.151], [4.586, 3.523, 4.16], [2.673, 4.396, 8.974], [9.898, 6.965, 9.558], [1.672, 6.425, 2.116], [0.182, 0.521, 2.383], [6.121, 11.024, 5.803], [6.905, 3.912, 7.945], [2.089, 4.351, 4.527], [9.36, 4.406, 8.939], [9.562, 3.735, 5.98], [6.01, 6.579, 4.635], [0.17, 7.177, 11.576], [7.811, 8.174, 3.153], [3.146, 1.701, 1.31], [3.005, 8.812, 3.424], [2.668, 2.853, 6.677], [11.308, 10.286, 7.11], [11.235, 3.579, 10.373], [4.47, 4.954, 6.656], [0.461, 8.674, 2.666], [6.604, 0.947, 8.656], [2.091, 1.919, 9.524], [1.286, 0.718, 6.964], [5.359, 9.626, 7.954], [3.81, 0.228, 7.982], [10.327, 8.273, 4.803], [7.287, 8.588, 6.053], [0.299, 1.169, 11.336], [4.699, 2.719, 8.64], [4.256, 8.144, 6.055], [8.953, 10.525, 5.161], [5.581, 9.36, 3.673], [8.403, 10.901, 7.7], [9.498, 0.112, 0.775], [9.635, 1.263, 3.648], [0.16, 2.563, 4.842]]}}, "structure_relaxed_by_dft": {"cubic_cell_side_angstrom": 11.594, "positions_angstrom": {"Al": [[2.655, 8.674, 0.781], [0.227, 10.08, 0.389], [6.848, 4.522, 5.404], [8.119, 2.569, 1.56], [7.765, 1.574, 6.251], [8.236, 10.918, 10.32], [9.575, 8.42, 7.33], [1.357, 11.009, 9.459], [0.543, 7.85, 8.245], [9.68, 4.003, 3.214], [2.488, 10.981, 2.491], [7.34, 6.029, 9.829], [4.266, 0.725, 10.558], [10.285, 0.971, 6.412], [0.454, 5.533, 9.262], [3.671, 9.747, 9.971], [11.206, 4.938, 1.192], [5.613, 2.95, 1.683], [8.754, 6.123, 4.65], [3.661, 4.735, 1.903]], "Ni": [[5.056, 5.248, 9.408], [2.405, 11.138, 0.034], [10.338, 2.575, 1.284], [7.599, 7.079, 0.699], [8.976, 2.128, 8.092], [1.616, 8.756, 10.158], [5.902, 10.48, 10.265]], "W": [[6.843, 3.438, 10.478], [5.029, 7.371, 1.861], [8.808, 4.815, 0.192], [4.748, 10.443, 1.139], [8.887, 1.929, 10.687], [10.456, 9.623, 9.59], [6.566, 0.759, 0.331], [0.689, 10.644, 4.652], [9.843, 9.963, 2.689], [7.422, 11.367, 2.738], [2.511, 1.452, 4.23], [3.482, 10.832, 5.298], [9.621, 8.552, 0.372], [3.193, 6.29, 11.09], [10.757, 5.947, 6.82], [5.39, 7.835, 10.559], [5.095, 1.906, 5.996], [10.753, 0.744, 9.148], [1.34, 8.073, 5.659], [7.668, 8.545, 9.201], [5.811, 6.853, 7.675], [3.146, 6.435, 4.28], [7.147, 5.251, 2.624], [1.007, 3.047, 2.242], [8.237, 6.226, 7.236], [1.658, 5.51, 6.648], [5.831, 5.4, 0.344], [0.108, 5.875, 4.241], [2.438, 9.641, 7.47], [7.099, 2.383, 3.899], [3.308, 7.208, 8.494], [4.896, 0.729, 3.339], [9.812, 6.767, 2.294], [7.112, 9.545, 0.81], [0.003, 3.16, 7.707], [1.74, 4.113, 11.517], [4.187, 3.404, 11.111], [4.709, 3.593, 4.117], [2.729, 4.453, 8.933], [9.879, 6.965, 9.551], [1.699, 6.431, 2.057], [0.149, 0.497, 2.481], [6.169, 11.045, 5.791], [6.88, 3.867, 7.896], [2.162, 4.153, 4.261], [9.362, 4.455, 8.958], [9.476, 3.735, 6.0], [5.798, 6.706, 4.35], [0.261, 7.228, 11.479], [7.843, 8.216, 3.161], [3.14, 1.7, 1.305], [3.113, 8.776, 3.429], [2.657, 2.771, 6.63], [11.332, 10.198, 7.129], [11.098, 3.412, 10.491], [4.353, 4.899, 6.658], [0.526, 8.628, 2.718], [6.6, 0.911, 8.66], [2.024, 1.981, 9.461], [1.252, 0.676, 6.979], [5.438, 9.66, 7.93], [3.823, 0.229, 7.927], [10.336, 8.249, 4.798], [7.313, 8.548, 5.973], [0.46, 1.232, 11.494], [4.703, 2.693, 8.612], [4.314, 8.22, 5.988], [8.943, 10.527, 5.196], [5.637, 9.533, 3.653], [8.4, 10.843, 7.721], [9.516, 0.115, 0.815], [9.565, 1.287, 3.709], [0.111, 2.633, 4.936]]}}, "run_times": ["tight r²SCAN relaxation in our DFT code, 6 runs (100 atoms): 33 to 52 s each on 16 vCPUs (AMD EPYC).", "r²SCAN relaxations in our DFT code at a strain of each sign, 20 runs (100 atoms): 66 to 133 s each on 16 vCPUs (AMD EPYC, Intel Xeon)."]}